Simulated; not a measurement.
{"formula": "Y3RhIr2In2Ge", "space_group": "Amm2", "property": "orbital make-up of the electronic states", "method": {"name": "r²SCAN, with Löwdin's projections of the states", "program": "our DFT code", "known_error": "In our tests on 61 crystals, our DFT code and VASP agreed within 0.05 eV on a centre and 1 point on a share nine times in ten, but another choice of orbitals often changes a share by 10 to 60% of itself, and typically moves a centre by 0.1 eV, or by 0.3 for an early metal's d and 0.7 for a metal's p."}, "notes": ["Our DFT code projects the states on free atoms' orbitals, made orthogonal by Löwdin's method, and our own script averages over energy, so counts and shares are approximate.", "A shell's centre is the mean energy of the middle 80% of its filled states, over all its element's atoms, and its marks are the means around their 10% and 90% points. Its count includes its share of the bonds, so a formally empty shell has one too.", "Energies are from the Fermi level, and states are counted down to −12 eV, or −17 for Y 4d, In 5s, In 5p, Ge 4s and Ge 4p. A shell may have gaps between its marks, so its centre is a mean and needn't be a level. Weight in a distant band can pull a mark far out, and the centre too.", "Densities of states are of both spins, and are converged to about 5%, except beside narrow peaks and in dips. Those at the Fermi level are averaged over about 0.1 eV, so beside a steep edge they take in its tail.", "The rest of the states lies in shells that aren't named, such as most elements' outer s, or in no orbital, as between the atoms. Most metals' empty p shells aren't projected on, so their neighbours' counts and shares take in part of that weight.", "The d shell of Y is wide enough to take in part of the neighbours' states, so its weight in the filled states and at the Fermi level can be too high.", "These states are calculated without spin–orbit coupling, which would split In 5p and Ir 5d."], "values": {"filled_shells": {"Y 4d": {"electrons_per_atom": 2.0, "centre_eV": -2.68, "lower_mark_eV": -5.8, "upper_mark_eV": -0.5}, "Rh 4d": {"electrons_per_atom": 8.4, "centre_eV": -2.53, "lower_mark_eV": -4.2, "upper_mark_eV": -1.3}, "Ir 5d": {"electrons_per_atom": 8.2, "centre_eV": -2.43, "lower_mark_eV": -3.7, "upper_mark_eV": -1.2}, "In 5s": {"electrons_per_atom": 1.1, "centre_eV": -6.07, "lower_mark_eV": -7.6, "upper_mark_eV": -2.0}, "In 5p": {"electrons_per_atom": 2.1, "centre_eV": -2.78, "lower_mark_eV": -5.8, "upper_mark_eV": -0.4}, "Ge 4s": {"electrons_per_atom": 1.4, "centre_eV": -9.15, "lower_mark_eV": -9.9, "upper_mark_eV": -4.6}, "Ge 4p": {"electrons_per_atom": 2.8, "centre_eV": -3.37, "lower_mark_eV": -5.2, "upper_mark_eV": -0.6}}, "states_at_the_fermi_level_per_eV_per_atom": 0.62, "mean_states_per_eV_per_atom_in_ranges_from_the_fermi_level": {"−1.5 to 0 eV": 0.53, "−0.3 to 0 eV": 0.53, "0 to 0.3 eV": 0.67, "0 to 1.5 eV": 0.44}, "shares_at_the_fermi_level_percent": {"Y 4d": 34, "In 5p": 22, "Ir 5d": 15, "Ge 4p": 9, "Rh 4d": 8, "In 5s": 2, "Ge 4s": 1, "the rest": 9}, "states_at_the_fermi_level_per_eV_per_atom_of_its_element": {"Y 4d": 0.63, "Rh 4d": 0.47, "Ir 5d": 0.43, "In 5s": 0.042, "In 5p": 0.6, "Ge 4s": 0.034, "Ge 4p": 0.49}}, "structure": {"cell": {"a": 3.857, "b": 12.906, "c": 7.36}, "sites": [["Y", "2a", 0, 0, 0], ["Y", "4d", 0, 0.2017, 0.3666], ["Rh", "2a", 0, 0, 0.5326], ["Ir", "4e", 0.5, 0.1663, 0.0799], ["In", "4e", 0.5, 0.1233, 0.702], ["Ge", "2b", 0.5, 0, 0.3109]], "relaxed_in": "r²SCAN", "starting_structure": "a calculated one from the Open Quantum Materials Database"}, "ground_state": {"method": "r²SCAN", "program": "our DFT code", "energy_above_hull_meV_per_atom": 30, "magnetic_order": "none"}, "notes_on_the_results": {"notes": ["Within 1.5 eV of the Fermi level the density of states, per eV and atom and averaged over about 0.1 eV, is highest (0.89) at the lower end of that range. Within 1.5 eV of the Fermi level it is lowest (0.23) at +1.40 eV."]}, "run_times": {"this_property": ["Our DFT code, r²SCAN single point with density of states (9 atoms, 324 k-points, 2,057-point k-mesh for the density of states): 48 s on 16 vCPUs (AMD EPYC)."]}}